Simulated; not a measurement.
{"formula": "C10H13Cl2NO4", "space_group": "P-1", "property": "spin–orbit splittings at the band edges", "method": {"name": "r²SCAN with spin–orbit coupling", "program": "dft", "known_error": "In our tests on 11 semiconductors with no atom heavier than tellurium, r²SCAN's split-off energies were typically 5% under the measured ones (in Carrier and Wei, arXiv:cond-mat/0403409), while its gaps are usually too narrow, and its spin splittings have had only one test against measurement (Sakano et al., arXiv:1205.3005)."}, "notes": ["The bands, and so the gap, were made self-consistent with spin–orbit coupling, with no atom moved.", "The crystal has an inversion, which with time reversal keeps every level twofold, so no band's spins are split.", "Coordinates of k are in the reciprocal axes of the conventional cell."], "caution": "The crystal's structure or ground state is in some doubt; see the notes after the results.", "structure": {"cell": {"a": 8.922, "b": 8.935, "c": 9.341, "alpha": 101.33, "beta": 115.95, "gamma": 109.1}, "sites": [["C", "2i", 0.0434, 0.3324, 0.3171], ["C", "2i", 0.1233, 0.6318, 0.7465], ["C", "2i", 0.2206, 0.893, 0.4438], ["C", "2i", 0.2615, 0.8792, 0.2983], ["C", "2i", 0.2404, 0.3721, 0.0191], ["C", "2i", 0.2764, 0.4919, 0.9306], ["C", "2i", 0.2766, 0.0618, 0.5582], ["C", "2i", 0.346, 0.031, 0.2819], ["C", "2i", 0.3608, 0.2052, 0.5372], ["C", "2i", 0.4001, 0.1957, 0.3952], ["H", "2i", -0.0033, 0.4419, 0.811], ["H", "2i", 0.0301, 0.2401, 0.2105], ["H", "2i", 0.049, 0.277, 0.412], ["H", "2i", 0.1127, 0.5421, 0.6407], ["H", "2i", 0.1506, 0.633, 0.9807], ["H", "2i", 0.1119, 0.2501, 0.9275], ["H", "2i", 0.1748, 0.452, 0.3788], ["H", "2i", 0.2573, 0.7488, 0.8125], ["H", "2i", 0.274, 0.4288, 0.8166], ["H", "2i", 0.2277, 0.432, 0.1241], ["H", "2i", 0.3573, 0.3429, 0.0762], ["H", "2i", 0.4113, 0.609, 1.0193], ["H", "2i", 0.4593, 0.4472, 0.5973], ["O", "2i", 0.1373, 0.7585, 0.4513], ["O", "2i", 0.2111, 0.7295, 0.2031], ["O", "2i", 0.4087, 0.3598, 0.6367], ["O", "2i", 0.4767, 0.3348, 0.3875], ["N", "2i", 0.1278, 0.5485, 0.8708], ["Cl", "2i", 0.2265, 0.0774, 0.7171], ["Cl", "2i", 0.3812, 0.0188, 0.113]], "relaxed_in": "r²SCAN+rVV10", "starting_structure": "a measured one from the Crystallography Open Database"}, "values": {"r²SCAN_gap_without_the_coupling_eV": 1.46, "r²SCAN_gap_with_the_coupling_eV": 1.46, "valence_top_at": "zone-boundary point k = (0, 0.5, −0.5)", "conduction_bottom_at": "zone-boundary point k = (0, 0, 0.5)", "valence_spin_splitting_meV": 0, "valence_spin_splitting_coefficient_α_eV_Å": 0, "conduction_spin_splitting_meV": 0, "conduction_spin_splitting_coefficient_α_eV_Å": 0}, "ground_state": {"method": "r²SCAN+rVV10", "program": "dft", "energy_above_hull_meV_per_atom": 259, "magnetic_order": "none"}, "notes_on_the_results": {"notes": ["Without the coupling, neither edge is a threefold level that lies clear of the other bands, so no split-off energy is given.", "The remaining notes are on the crystal's structure and ground state.", "The crystal's relaxation moved far from the starting structure.", "Its volume ends 10% smaller than in the measured structure from which it began. The calculation leaves out thermal and zero-point expansion.", "In our tests on crystals of molecules, so narrow a gap in r²SCAN+rVV10 was typically 25 to 40% narrower than HSE06's, which may itself be too narrow."]}, "run_times": {"this_property": ["r²SCAN single point, 2 runs (60 atoms): 6 s (3×3×3 k-mesh) and 14 s (72 k-points) on 16 vCPUs (AMD EPYC).", "r²SCAN single point with band energies, 3 runs (60 atoms, 3×3×3 k-mesh): from 9 s (bands at 30 k-points) to 22 s (bands at 107 k-points) on 16 vCPUs, summing to 47 s.", "r²SCAN+SOC single point with band energies (60 atoms, 3×3×3 k-mesh, with a search for the band edges over many further k-points): 66 s on 16 vCPUs (Intel Xeon).", "Together these used 35 vCPU-minutes."]}}